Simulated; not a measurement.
{"formula": "Al3CrS6", "space_group": "R3", "property": "lattice thermal conductivity", "of": {"temperature_K": 300}, "method": {"name": "the phonons' Boltzmann equation with three-phonon, four-phonon and isotope scattering but none by spins, and wave-like tunnelling between branches, on forces from r²SCAN", "program": "The DFT code, phono3py 4.13 and FourPhonon 1.3, with our own scripts for the force constants", "known_error": "In our test of r²SCAN near 300 K on 44 crystals that are bonded in three dimensions, it lay typically 13% above single crystals' measured values and 50% above polycrystals', and one in ten was off by a factor of 2. None of those was a metal or a magnet, or held hydrogen."}, "notes": ["The crystal is taken as perfectly ordered, and any mixing of its elements on one kind of site, as in a solid solution, would usually lower the conductivity, and greatly if their masses differ widely.", "The conductivity is a mean over directions, for the perfect lattice as it is at 0 K, whether or not that survives to this temperature.", "The force constants were fitted to the forces in 70 randomly displaced supercells, with Born charges found by perturbation theory with PBEsol+U, on the crystal as relaxed in that, with a U of 2.8 eV on Cr.", "The strongest bonds set the cubic forces' share, which says little of a loosely held atom.", "The carriers' medians are weighted by the heat that each mode carries, and that of the free path needn't be the product of the other two. These medians follow whichever modes still carry the heat, so more scattering can raise them.", "Branches are counted from the lowest at each wavevector.", "The phonons' mesh has 1,089 wavevectors, and a listed mode's share of the heat is that of all its equivalent wavevectors together. The modes nearest Γ also stand for the longer waves that the mesh misses, so their shares, and those of the lowest frequencies, depend on the mesh.", "Tunnelling between branches is in the conductivity, and is left out of the shares of the heat and of the medians.", "An element's sites are numbered in the order in which the structure lists them.", "The heat capacity and the diffusivity too are the vibrations' alone.", "Wavevectors q are in the reciprocal axes of the conventional cell.", "The remaining notes are on the crystal's structure and ground state.", "r²SCAN can choose the wrong magnetic order, or give one to a crystal that really has none."], "caution": "The crystal's structure or ground state is in some doubt; see the notes after the results.", "structure": {"cell": {"a": 6.009, "c": 16.947}, "sites": [["Al", "3a", 0, 0, 0], ["Al", "3a", 0, 0, 0.1782], ["Al", "3a", 0, 0, 0.4976], ["Cr", "3a", 0, 0, 0.8225], ["S", "9b", 0.0099, 0.3216, 0.0878], ["S", "9b", 0.0208, 0.6771, 0.5778]], "relaxed_in": "r²SCAN", "starting_structure": "a calculated one from the Alexandria database"}, "values": {"conductivity_W_per_m_K": 7.0, "conductivity_by_axis_W_per_m_K": {"a": 7.8, "b": 7.8, "c": 5.3}, "isotopically_pure_conductivity_W_per_m_K": 7.0, "conductivity_in_100_nm_grains_W_per_m_K": 4.7, "conductivity_by_axis_within_one_100_nm_grain_W_per_m_K": {"a": 5.4, "b": 5.4, "c": 3.3}, "frequency_below_which_heat_is_carried_in_100_nm_grains_cm-1": {"50%": 102, "90%": 247}, "percent_of_heat_by_the_lowest_three_branches_in_100_nm_grains": 78, "lattice_thermal_diffusivity_mm2_per_s": 3.4, "isochoric_heat_capacity_MJ_per_m3_K": 2.02, "heat_carriers": {"median_free_path_nm": 33, "median_speed_km_per_s": 3.9, "median_lifetime_ps": 7.5, "percent_of_heat_capacity_that_carries_half_the_heat": 1.1}, "frequency_below_which_heat_is_carried_cm-1": {"50%": 83, "90%": 181}, "percent_of_heat_by_frequency_cm-1": {"0 to 50": 27, "50 to 100": 35, "100 to 150": 24, "150 to 200": 6, "200 to 250": 2, "250 to 300": 3, "over 300": 3}, "percent_of_heat_by_branch": {"1": 19, "2": 33, "3": 33, "4": 3, "5": 1, "6": 1, "7 to 30": 10}, "modes_that_carry_the_most_heat": [{"branch": 3, "at": "q = (1/11, 0, 0)", "equivalent_wavevectors": 6, "frequency_cm-1": 44, "speed_km_per_s": 7.3, "lifetime_ps": 40, "percent_of_heat": 6.9}, {"branch": 2, "at": "q = (0, 1/11, 1/3)", "equivalent_wavevectors": 6, "frequency_cm-1": 38, "speed_km_per_s": 4.2, "lifetime_ps": 57, "percent_of_heat": 3.1}, {"branch": 2, "at": "q = (1/11, 0, 0)", "equivalent_wavevectors": 6, "frequency_cm-1": 26, "speed_km_per_s": 4.5, "lifetime_ps": 47, "percent_of_heat": 3.1}, {"branch": 2, "at": "q = (1/11, 0, 1/3)", "equivalent_wavevectors": 6, "frequency_cm-1": 38, "speed_km_per_s": 4.2, "lifetime_ps": 55, "percent_of_heat": 3.0}, {"branch": 3, "at": "q = (0, 0, 1/3)", "equivalent_wavevectors": 2, "frequency_cm-1": 43, "speed_km_per_s": 6.5, "lifetime_ps": 49, "percent_of_heat": 2.8}, {"branch": 3, "at": "q = (1/11, 1/11, 0)", "equivalent_wavevectors": 6, "frequency_cm-1": 75, "speed_km_per_s": 7.1, "lifetime_ps": 15, "percent_of_heat": 2.0}, {"branch": 3, "at": "q = (1/11, 0, 1/3)", "equivalent_wavevectors": 6, "frequency_cm-1": 57, "speed_km_per_s": 6.3, "lifetime_ps": 13, "percent_of_heat": 1.6}, {"branch": 3, "at": "q = (0, 1/11, 1/3)", "equivalent_wavevectors": 6, "frequency_cm-1": 57, "speed_km_per_s": 6.2, "lifetime_ps": 12, "percent_of_heat": 1.5}], "heat_capacity_weighted_anharmonic_linewidth_percent_of_frequency": 1.4, "cubic_forces_at_classical_thermal_displacements_percent_of_harmonic": 15, "four_phonon_percent_of_heat_carrying_phonons_scattering": 3, "tunnelling_percent_of_conductivity": 5}, "ground_state": {"method": "r²SCAN", "program": "dft", "energy_above_hull_meV_per_atom": 38, "magnetic_order": "antiferromagnetic"}, "notes_on_the_results": {"notes": ["The forces are those of the antiferromagnetic state that was calculated, at 0 K. Its spins then have less symmetry than the crystal, so the fit averages the force constants over their domains, and misses the harmonic forces by 0.6%. Heat that the spins carry is left out, and so is their scattering of phonons. That scattering would lower the lattice's part, above all where the spins are disordered. In our test at 300 K, MnF₂, MnO and MnTe, and NiO and Fe₂O₃ with a U, came out at 0.7 to 1.4 times their measured conductivities, but Cr₂O₃ at 3.4 times.", "The conductivity would be 3% higher without four-phonon scattering, and 1% higher in the relaxation-time approximation.", "Our own correction for the longest sound waves, which phono3py's mesh samples poorly, gives 11% of the conductivity.", "The grains' walls are taken to scatter every phonon. The conductivity in grains includes 0.36 W/(m K) of tunnelling, which was calculated again with the walls' scattering added to the modes' widths. The values by axis within one grain include tunnelling.", "Tunnelling isn't calculated again for the mean values without four-phonon scattering and with one isotope of each element, but is held at 0.35 W/(m K).", "By the fitted force constants, the lowest optical mode at Γ is 170 cm⁻¹, with 55% of its kinetic energy on Al (48% on Al3), 31% on S (16% on S1 and 15% on S2) and 15% on Cr; and the lowest mode of the waves that double the cell, at q = (0, 0, 3/2), is 77 cm⁻¹, moving the atoms mostly perpendicular to c, with 58% of its kinetic energy on S (29% on S1 and 28% on S2), 22% on Cr and 21% on Al (12% on Al2). A mode can be low because its atoms are heavy, so these shares needn't show which atom is held most loosely.", "A separate calculation of its harmonic spectrum, by frozen waves, found no imaginary mode at its own wavevectors.", "The remaining notes are on the crystal's structure and ground state.", "Without a U, the gap in r²SCAN of a compound with moments on an open d shell can be several times too narrow."]}, "run_times": {"this_property": ["Drawing of randomly displaced supercells: 2 s on 4 vCPUs (AMD EPYC).", "r²SCAN single point, 74 runs (spin-polarised): from 13 s (60 atoms, 6 k-points) to 62 s (100 atoms, 12 k-points) on 16 vCPUs (AMD EPYC), summing to 32 min.", "PBEsol+U single point (20 atoms, 32 k-points, spin-polarised): 11 s on 4 vCPUs (AMD EPYC).", "PBEsol+U single point (20 atoms, 120 k-points, spin-polarised): 26 s on 16 vCPUs (AMD EPYC).", "PBEsol+U relaxation (20 atoms, 32 k-points, spin-polarised, 5 steps): 14 s on 16 vCPUs (AMD EPYC).", "PBEsol+U single point with band energies, 2 runs (20 atoms, 120 k-points, spin-polarised): 27 s (bands at 22 k-points) and 44 s (bands at 113 k-points) on 16 vCPUs (AMD EPYC).", "PBEsol+U DFPT permittivity and Born charges with their ground state (20 atoms, 48 k-points, further k-points of its own for the field's response, spin-polarised): 85 s on 16 vCPUs (AMD EPYC).", "phono3py and FourPhonon, phonon Boltzmann transport with three-phonon scattering and randomly sampled four-phonon processes, after a fit of force constants to given forces (10 atoms, 1,089 three-phonon q-points): 4.0 min on 16 vCPUs (AMD EPYC).", "Together these used 10 vCPU-hours."]}}